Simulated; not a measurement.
{"reaction": "Ag(OMe) → Ag + OMe", "what": "Loss of OMe from methoxosilver as a radical, in the gas", "ligands": {"OMe": "methoxo"}, "about": "Each species is calculated as one uncharged molecule in vacuum, in its lowest form found, whatever its form in a real solid, liquid or vapour. Molecules are chosen to fill series, and some have never been made.", "series": ["Loss of OMe from M(OMe) as a radical, in the gas", "Loss of X from AgX as a radical, in the gas"], "method": {"program": "The DFT code, in Gaussian basis sets, with all electrons and scalar relativity (X2C).", "structures": "Shapes, conformers and spins were searched with the learned potential OrbMol-v2. The lowest few of each spin were then relaxed in PBE0-D3(BJ), which also gave the harmonic vibrations. That used x2c-TZVPPall on C and H, and the energies' basis on other atoms.", "energies": "Single points on those structures, each with a search for lower electronic states, in x2c-TZVPPall (quadruple zeta from K on) with added diffuse functions, and with no counterpoise correction. Open shells are unrestricted, and so is a singlet where that lowers it. Each species has the spin that is lowest in ωB97M-V, which is the main method. ωB97M(2) is a double hybrid. Its second-order term can fail badly for a partly filled d shell, above all in the first row.", "CCSD(T)": "On restricted Hartree–Fock orbitals, in x2c-TZVPPall, plus MP2's change on going to x2c-QZVPPall with added diffuse functions. Hf to Hg instead have cc-pwCVTZ-PP and cc-pwCVQZ-PP, with core potentials. The valence is correlated, with any shells just under it, and the rest is frozen. It isn't extrapolated to a complete basis.", "thermal_terms": "An ideal gas at 1 bar, of rigid rotors with PBE0-D3(BJ)'s unscaled harmonic vibrations. The entropy of modes under about 100 cm⁻¹ is damped by Grimme's formula. Only one conformer counts, so entropies and free energies of floppy molecules are rough. All the methods share these terms, and the spin–orbit shift.", "charges_and_bond_orders": "Intrinsic charges and spin populations come from the DFT code's own form of intrinsic atomic orbitals, and bond orders are Wiberg–Mayer indices in similar orbitals.", "spin_orbit_coupling": "Its shift is that of self-consistent two-component PBE0, in a triple-zeta basis with spin–orbit core potentials on heavy atoms. A light degenerate radical has its first-order lowering instead, and a free F, Cl or Br atom has its hydride's shift plus that lowering (an atom's from the DFT code's built-in PBE atom)."}, "check_against_measurements": "This reaction counts as unchecked, as the check had too few cases like it. On 30 measured transition metals' bond enthalpies (nearly all to F, Cl or methyl, and none of them to Zr or Hf), ωB97M-V is off by a mean of 18 kJ/mol (4.8%), and passes the marks that were set beforehand.", "check_of_the_search": "Of 139 random reactions that were searched again, with 2.5 times the effort and other random starts, 0 of 263 species and 2 of 32 saddles came out over 4 kJ/mol lower. The largest fall in a barrier was 41 kJ/mol (13%). The reaction enthalpies moved by a mean of 0.1 kJ/mol (0.04%). That leaves out 1 whose repeat hadn't ended.", "products_less_reactants": {"enthalpy_at_298_K_kJ_per_mol": {"ωB97M-V": 175.5, "PBE0-D3(BJ)": 150.8, "r²SCAN-D4": 161.9, "ωB97M(2)": 173.7, "CCSD(T)": 176.0}, "agreement": "The 5 values agree on its sign. They span 25 kJ/mol, or 14% of ωB97M-V's.", "its_parts_kJ_per_mol": {"ωB97M-V electronic energy": 182.4, "spin–orbit shift": -0.3, "PBE0-D3(BJ) zero-point energy": -9.8, "heating to 298 K": 3.2}, "PBE0-D3(BJ)_entropy_at_298_K_J_per_mol_K": 112, "ωB97M-V_Gibbs_energy_at_1_bar_kJ_per_mol": {"298 K": 142, "500 K": 119, "700 K": 96}, "D3(BJ)_dispersion's_part_of_PBE0's_value_kJ_per_mol": 4.4}, "the_broken_bond_in_PBE0-D3(BJ)": {"ligand": "OMe", "distances_Å": {"Ag–O": 2.019}, "bond_order": 0.66, "relaxed_force_constant_N_per_m": 203, "ligand's_intrinsic_charge_e": -0.59, "ligand's_Bader_charge_e": -0.56, "electronic_energy_to_part_the_unrelaxed_fragments_kJ_per_mol": 161, "their_relaxation_afterwards_kJ_per_mol": {"the rest": 0, "the ligand": -4}}, "ceilings_on_the_rate": {"method": "A rough ceiling, as no path was searched: the equilibrium constant, times the rate at which the two products would rejoin if every collision of hard spheres 5 Å across did so, and at most kT/h. A barrier to rejoining, a change of spin or the need to line up makes the real rate lower, perhaps by powers of ten. It's the forward rate alone, in the high-pressure limit, so a small molecule at a reactor's pressure can be far slower, and a surface far faster. The rates aren't checked against measurements, and an error of 10 kJ/mol changes one 8-fold at 300 °C. The methods share their entropies, whose error can be tenfold too, and isn't in the spread.", "200 °C": {"log10_of_the_rate_per_s": {"ωB97M-V": -3.6, "PBE0-D3(BJ)": -0.9, "r²SCAN-D4": -2.1, "ωB97M(2)": -3.4, "CCSD(T)": -3.7}, "spread_across_methods_in_powers_of_ten": 2.8, "in_ωB97M-V": {"set_by": "the products' parting", "ΔH_kJ_per_mol": 176, "log10_of_the_prefactor_of_exp(−ΔH/RT)_per_s": 15.8}}, "300 °C": {"log10_of_the_rate_per_s": {"ωB97M-V": -0.3, "PBE0-D3(BJ)": 2.0, "r²SCAN-D4": 1.0, "ωB97M(2)": -0.1, "CCSD(T)": -0.3}, "spread_across_methods_in_powers_of_ten": 2.3, "in_ωB97M-V": {"set_by": "the products' parting", "ΔH_kJ_per_mol": 176, "log10_of_the_prefactor_of_exp(−ΔH/RT)_per_s": 15.8}}, "400 °C": {"log10_of_the_rate_per_s": {"ωB97M-V": 2.1, "PBE0-D3(BJ)": 4.0, "r²SCAN-D4": 3.2, "ωB97M(2)": 2.2, "CCSD(T)": 2.1}, "spread_across_methods_in_powers_of_ten": 1.9, "in_ωB97M-V": {"set_by": "the products' parting", "ΔH_kJ_per_mol": 176, "log10_of_the_prefactor_of_exp(−ΔH/RT)_per_s": 15.8}}}, "species": [{"species": "Ag(OMe)", "name": "methoxosilver", "formula": "CH3AgO", "spin": "singlet", "spins_tried": ["singlet", "triplet"], "starts_relaxed": {"by the learned potential": 30, "by DFT, until clearly higher": 10}, "in_PBE0-D3(BJ)": {"bonds_to_the_centre": [{"ligand": "OMe", "count": 1, "distances_Å": {"Ag–O": 2.019}, "bond_order": 0.66, "relaxed_force_constant_N_per_m": 203, "ligand's_intrinsic_charge_e": -0.59}], "centre's_charge_e": {"intrinsic": 0.59, "Bader": 0.56}, "dipole_moment_D": 4.21, "highest_filled_level_eV": -6.22, "orbital_gap_eV": 3.43, "zero_point_energy_kJ_per_mol": 105.3, "entropy_at_298_K_J_per_mol_K": 295, "strongest_harmonic_infrared_bands_[cm⁻¹,km/mol]": [[1113, 114], [1460, 34], [2940, 164], [2980, 77], [2997, 40]], "atoms_Å": "Ag 0.000 0.000 0.000; C -0.727 2.540 -1.358; O -1.002 1.179 -1.297; H -1.380 2.988 -2.123; H -0.928 3.076 -0.418; H 0.308 2.771 -1.652"}}, {"species": "Ag", "name": "silver atom", "formula": "Ag", "spin": "doublet", "⟨S²⟩_in_ωB97M-V": 0.75, "in_PBE0-D3(BJ)": {"centre's_intrinsic_spin_population": 1.0, "dipole_moment_D": 0.0, "highest_filled_level_eV": -5.29, "orbital_gap_eV": 2.48, "zero_point_energy_kJ_per_mol": 0.0, "entropy_at_298_K_J_per_mol_K": 173, "atoms_Å": "Ag 0.000 0.000 0.000"}}, {"species": "OMe", "name": "methoxyl radical", "formula": "CH3O", "smiles": "C[O]", "spin": "doublet", "⟨S²⟩_in_ωB97M-V": 0.754}], "run_times": ["search over shapes, conformers and spins, with the learned potential OrbMol-v2, 2 runs (5 to 6 atoms): 16 to 20 s each on 4 vCPUs (AMD EPYC).", "PBE0-D3(BJ) relaxations and vibrations, in the DFT code, 3 runs (1 to 6 atoms): 11 to 253 s each on 4 vCPUs (AMD EPYC).", "single points in four functionals, with PBE0's charges and bond orders, in the DFT code, 3 runs (1 to 6 atoms): 17 to 128 s each on 4 vCPUs (AMD EPYC).", "PBE0 single points without and with spin–orbit coupling, in the DFT code, 3 runs (1 to 6 atoms): 4 to 12 s each on 4 vCPUs (AMD EPYC).", "CCSD(T) in a triple-zeta basis, and MP2 in a quadruple-zeta one, in the DFT code (6 atoms): 22 s on 8 vCPUs (AMD EPYC).", "CCSD(T) in a triple-zeta basis, and MP2 in a quadruple-zeta one, in the DFT code, 2 runs (1 to 5 atoms): 6 to 16 s each on 4 vCPUs (AMD EPYC).", "PBE0-D3(BJ) single points of the two unrelaxed fragments, in the DFT code (1 atoms): 7 s on 4 vCPUs (AMD EPYC)."]}